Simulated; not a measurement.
{"formula": "NiSb2O6", "space_group": "P321", "property": "orbital make-up of the electronic states", "method": {"name": "r²SCAN+U (U = 2.4 eV on Ni), with Löwdin's projections of the states", "program": "our DFT code", "known_error": "In our tests on eleven compounds of Cr to Ni, VASP's U, which acts on other orbitals than our DFT code's, gave the d states 1 to 9 points more of the valence edge, in one made the lowest empty state another band's, and moved the d states' centre up by up to 0.4 eV and the anion's p down by up to 0.6 in the five where those were compared, while another choice of orbitals often changes a share by 10 to 60% of itself."}, "notes": ["Our DFT code projects the states on free atoms' orbitals, made orthogonal by Löwdin's method, and our own script averages over energy, so counts and shares are approximate.", "A shell's centre is the mean energy of the middle 80% of its filled states, over all its element's atoms, and its marks are the means around their 10% and 90% points. Its count includes its share of the bonds, so a formally empty shell has one too.", "What a shell has below the lowest energy that is counted, as in the 2s bands of N, O and F, is left out, so its count can be short.", "Energies are from the valence-band top, and states are counted down to −12 eV, or −17 for Sb 5s. A shell may have gaps between its marks, so its centre is a mean and needn't be a level. Weight in a distant band can pull a mark far out, and the centre too.", "The U lowers the filled states of the shell that it acts on and raises the empty ones, so these figures depend on its size.", "The shares of the highest filled and the lowest empty state are means over any states that are degenerate with them. Those within 0.3 eV can differ, since a flatter band nearby can outweigh that state.", "The rest of the states lies in shells that aren't named, such as most elements' outer s, or in no orbital, as between the atoms. Most metals' empty p shells aren't projected on, so their neighbours' counts and shares take in part of that weight.", "These states are calculated without spin–orbit coupling, which would split Sb 5p.", "The remaining notes are on the crystal's structure and ground state.", "In our tests on oxides of divalent Mn or Ni, the gap in r²SCAN with a U was mostly too narrow, by up to 1.8 eV.", "r²SCAN+U can choose the wrong magnetic order, or give one to a crystal that really has none."], "caution": "The crystal's structure or ground state is in some doubt; see the notes after the results.", "structure": {"cell": {"a": 8.682, "c": 4.467}, "sites": [["Ni", "1a", 0, 0, 0], ["Ni", "2d", "1/3", "2/3", 0.4962], ["Sb", "3e", 0.3512, 0, 0], ["Sb", "3f", 0.6855, 0, 0.5], ["O", "6g", 0.1047, 0.2274, 0.2372], ["O", "6g", 0.1059, 0.5659, 0.2543], ["O", "6g", 0.2163, 0.439, 0.7389]], "relaxed_in": "r²SCAN+U (U = 2.4 eV on Ni)", "starting_structure": "a calculated one from the Alexandria database"}, "values": {"filled_shells": {"Ni 3d": {"electrons_per_atom": 8.2, "centre_eV": -2.22, "lower_mark_eV": -5.1, "upper_mark_eV": -0.4}, "Sb 5s": {"electrons_per_atom": 0.7, "centre_eV": -8.91, "lower_mark_eV": -10.4, "upper_mark_eV": -5.4}, "Sb 5p": {"electrons_per_atom": 1.1, "centre_eV": -5.53, "lower_mark_eV": -7.8, "upper_mark_eV": -3.0}, "O 2p": {"electrons_per_atom": 5.1, "centre_eV": -3.16, "lower_mark_eV": -6.8, "upper_mark_eV": -0.7}}, "shares_within_0.3_eV_of_the_valence_band_top_percent": {"O 2p": 66, "Ni 3d": 30, "Sb 5p": 1, "the rest": 3}, "shares_within_0.3_eV_of_the_conduction_band_bottom_percent": {"Sb 5s": 43, "O 2p": 24, "Sb 5p": 1, "the rest": 31}, "shares_of_the_highest_filled_state_percent": {"O 2p": 69, "Ni 3d": 28, "Sb 5p": 1, "the rest": 3}, "shares_of_the_lowest_empty_state_percent": {"Sb 5s": 45, "O 2p": 20, "the rest": 35}, "other_spins_edge_below_the_valence_band_top_eV": 0.08, "other_spins_edge_above_the_conduction_band_bottom_eV": 0.02, "top_and_bottom_have_opposite_spins": false}, "ground_state": {"method": "r²SCAN+U", "program": "our DFT code", "energy_above_hull_meV_per_atom": 60, "magnetic_order": "ferrimagnetic", "kind_of_order_is_decided_in_this_method": false}, "notes_on_the_results": {"notes": ["The remaining notes are on the crystal's structure and ground state.", "The crystal lies 60 meV per atom above another structure of this formula, one from the Materials Project in space group P4_2/mnm.", "The magnetic order is undecided, since the lowest states are too close to rank with confidence."]}, "run_times": {"this_property": ["Our DFT code, r²SCAN+U single point with density of states (27 atoms, 112 k-points, 832-point k-mesh for the density of states, spin-polarised): 3.1 min on 16 vCPUs (Intel Xeon)."]}}